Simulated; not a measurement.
{"formula": "YTiZn4", "space_group": "F-43m", "property": "optical response and colour of a metal", "method": {"name": "r²SCAN", "program": "dft", "known_error": "In our tests on 21 metals, its reflectance near 633 nm missed the measured one by 4 percentage points in the median, but by 19 to 28 in copper, TiN and AuAl₂, and in an earlier test by 38 in VN."}, "notes": ["The spectrum is that of independent particles, without local fields or spin–orbit coupling. The free electrons' damping isn't calculated, but taken as 0.1 eV. The transitions between bands are smeared by 0.1 eV, and their lifetimes, which would smooth peaks and dips, are left out.", "A reflectance is a flat surface's at normal incidence, and the colour is that of its mirror reflection in daylight. They and ε are means over polarisations. The film is free-standing and has that mean ε, and the sunlight is AM1.5G. The sphere is far smaller than the wavelength, and a value for a range is a mean over photon energy. The dip is the lowest clear local minimum from 390 to 750 nm, and its place is only rough.", "These are the figures of the magnetic order that is given, and can change much with that order. The plasma energy and colour can be far off if the moments are false.", "The lowest plasmon is taken as the first energy at which ε₁ rises through zero with an ε₂ under 2, or under 5 if that zero is sharp. The strongest peak of energy loss can lie far higher. Over 8 eV ε₁ often grazes zero, so the plasmon can be many eV wide, and another zero could have counted. Its energy hasn't been tested against measurement.", "The remaining notes are on the crystal's structure and ground state.", "r²SCAN can give a metal moments that are too large, or that the real one lacks, and can choose the wrong order."], "caution": "The crystal's structure or ground state is in some doubt; see the notes after the results.", "values": {"unscreened_plasma_energy_of_free_electrons_eV": 4.26, "lowest_plasmon_eV": 13.86, "interband_onset_eV": null, "reflectance_percent": {"450 nm": 41, "550 nm": 48, "633 nm": 49, "650 nm": 52}, "permittivity_at_633_nm": {"ε1": -1.7, "ε2": 12}, "dip_in_reflectance": {"wavelength_nm": 450, "reflectance_percent": 41}, "interband_ε2": {"0.5 eV": 51, "0.75 eV": 49, "1 eV": 29, "1.25 eV": 28, "1.5 eV": 24, "2 eV": 13, "3 eV": 15, "5 eV": 8.3}, "plasmonic_quality_−ε1/ε2_at_633_nm": 0.14, "colour_CIELAB": {"L*": 75, "a*": -2, "b*": 6, "C*": 6}, "sunlight_absorbed_by_an_opaque_piece_percent": 42, "daylight_through_a_10_nm_film_percent": 32, "absorption_of_a_small_sphere_in_water_um2_per_um3": {"400 to 700 nm": 18, "700 to 1350 nm": 5.5}, "mean_interband_ε2_from_800_to_2500_nm": 36}, "structure": {"cell": {"a": 7.412}, "sites": [["Y", "4a", 0, 0, 0], ["Ti", "4c", 0.25, 0.25, 0.25], ["Zn", "16e", 0.6242, 0.6242, 0.6242]], "relaxed_in": "r²SCAN", "starting_structure": "a calculated one from the Alexandria database"}, "ground_state": {"method": "r²SCAN", "program": "dft", "energy_above_hull_meV_per_atom": 69, "magnetic_order": "ferromagnetic", "kind_of_order_is_decided_in_this_method": false}, "notes_on_the_results": {"notes": ["The mean ε₁ first rises through zero at 2.06 eV, but with an ε₂ of 14 that is too damped to count as a plasmon. The lowest zero that is sharp, or has little loss, is the plasmon at 13.86 eV.", "Up to 8 eV, the mean ε₂ of the transitions between bands has local peaks of 15 at 3.1 eV and 3.6 at 7.3 eV. It is already over 1 at 0.3 eV, the lowest energy that is looked at, so no onset is given. A clear window, in which it stays under 1 just above the plasmon, is looked for only where the plasmon lies under 5 eV.", "Between 0.5 and 5 eV, a small sphere of it in water absorbs with its most prominent peak at 2.56 eV, where its cross-section for each volume is 21 μm² per μm³ and ε is 0.35 + 12i. By 5 eV that cross-section has risen further, to 64. The sphere's plasmon needs ε₁ near −3.5 and a small ε₂.", "The remaining notes are on the crystal's structure and ground state.", "The magnetic order is undecided, since the lowest states are too close to rank with confidence."]}, "run_times": {"this_property": ["r²SCAN single point with independent-particle optics (6 atoms, 1,024 k-points, 79 bands, k·p interpolation between the k-points, spin-polarised): 42 s on 4 vCPUs (AMD EPYC)."]}}